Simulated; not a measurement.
{"formula": "Gd2Ir2O7", "space_group": "Fd-3m", "property": "Raman spectrum", "method": {"name": "harmonic modes at Γ, from force constants by displacements in r²SCAN", "program": "The DFT code, with our own scripts for the modes and their symmetries", "known_error": "In our tests on 8 metals, half of 23 measured Raman lines were met within 2.1%, but three were 13 to 15% off."}, "notes": ["Only a few kinds of bond are examined in naming a mode's motion, so it may also stretch others.", "The lines' areas aren't calculated.", "Scattering by magnons is left out.", "The k-points can move a metal's low modes far: in our tests a denser mesh raised one by half in one metal, and made a large imaginary one real in another.", "The values leave out spin–orbit coupling.", "The remaining notes are on the crystal's structure and ground state.", "Without a U, r²SCAN can turn an insulating oxide or halide with moments into a metal.", "The magnetic orders were compared without spin–orbit coupling, which is strong on Ir, and can change which is lowest.", "r²SCAN can give a metal moments that are too large, or that the real one lacks, and can choose the wrong order."], "caution": "Some of these results are doubtful; see the notes after them.", "structure": {"origin_choice": 2, "cell": {"a": 10.249}, "sites": [["Gd", "16c", 0, 0, 0], ["Ir", "16d", 0.5, 0.5, 0.5], ["O", "8a", 0.125, 0.125, 0.125], ["O", "48f", 0.4151, 0.125, 0.125]], "relaxed_in": "r²SCAN", "starting_structure": "a guess, made by putting other elements into another crystal's structure, and relaxing or resizing it with learned potentials"}, "values": {"lines_allowed_by_symmetry": 6, "strongest_line_cm-1": null, "strongest_line_percent_of_area": null, "strongest_line_efficiency_1e-9_per_cm_per_sr": null, "total_efficiency_1e-9_per_cm_per_sr": null, "lines": [{"frequency_cm-1": 311, "symmetry": "T2g", "kinetic_energy_and_motion": "O 100%"}, {"frequency_cm-1": 376, "symmetry": "Eg", "kinetic_energy_and_motion": "O 100%"}, {"frequency_cm-1": 415, "symmetry": "T2g", "kinetic_energy_and_motion": "O 100%"}, {"frequency_cm-1": 522, "symmetry": "A1g", "kinetic_energy_and_motion": "O 100%"}, {"frequency_cm-1": 558, "symmetry": "T2g", "kinetic_energy_and_motion": "O 100%"}, {"frequency_cm-1": 653, "symmetry": "T2g", "kinetic_energy_and_motion": "O 100%; stretches Ir–O"}], "optical_modes_by_where_symmetry_allows_them": {"Raman": "A1g + Eg + 4T2g", "infrared": "7T1u", "neither Raman nor infrared": "3A2u + 3Eu + 2T1g + 4T2u"}}, "ground_state": {"method": "r²SCAN", "program": "dft", "energy_above_hull_meV_per_atom": 0, "magnetic_order": "ferromagnetic", "kind_of_order_is_decided_in_this_method": false}, "notes_on_the_results": {"notes": ["In r²SCAN the crystal has no gap, so any laser would be in resonance.", "A separate calculation of its harmonic spectrum, by frozen waves, found no imaginary mode at its own wavevectors.", "The remaining notes are on the crystal's structure and ground state.", "The magnetic order is undecided, since the lowest states are too close to rank with confidence.", "The Ir ions lie on a symmetry axis and, by a rough count from the net moment, may have their d level partly filled, and no run started from a Jahn–Teller distortion that alternates from ion to ion. So r²SCAN could have missed a gap that needs such a distortion, or an order of the orbitals or charges.", "Spin–orbit coupling takes the ground state's density of states at the Fermi level from 0.26 to 0.37 per eV per atom."]}, "run_times": {"this_property": ["r²SCAN finite-difference Γ-point phonons with their ground state (22 atoms, 7×7×7 k-mesh, spin-polarised): 11 min on 16 vCPUs (Intel Xeon)."]}}